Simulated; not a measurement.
{"material": "P-3m1 Mg(OH)₂(0001) on P6₃/mmc Ru(0001)", "what": "A dielectric film's permittivity, and the inverse capacitance of its ideal interface, calculated in r²SCAN+rVV10", "check_against_measurements": "The interface capacitance from this method failed its check against measurements, so it is only an ideal, abrupt interface's and shouldn't be taken for a real device's. On six measured capacitors it did worse than guessing, being about 60 m²/F too low for two of amorphous Al₂O₃, for which sapphire stood in, and from 7 too low to 9 too high for the others. The permittivities were far better than guessing, but also missed the bars that were set beforehand: the static one through a few crystals with soft modes, and the electronic one narrowly.", "cell": {"method": "Both lattices are from r²SCAN+rVV10 in VASP, and the electrode is strained to fit the film. This is the pair's smallest fit, whose faces needn't be those that would grow. The learned potential PET-MAD, with D3's dispersion, relaxed 32 placings and chose the endings and how the two lie. r²SCAN+rVV10 in our DFT code then relaxed the stack to 0.01 eV/Å, within any symmetry that it nearly had, and with the electrode's last 3 Å held where that potential left it. The DFT runs have no spin. It wasn't searched for unstable modes, and nothing tests whether the two would react.", "film": {"bulk_lattice_lengths_A": [3.12, 3.12, 4.574], "atoms": 75, "thickness_between_outer_atoms_A": 22.4, "plane_at_the_interface_before_relaxing": "3 H"}, "electrode": {"bulk_lattice_lengths_A": [2.699, 2.699, 4.267], "atoms": 24, "thickness_between_outer_atoms_A": 10.5, "plane_at_the_interface_before_relaxing": "4 Ru", "strain_in_the_plane": "+0.1% and +0.1%"}, "shortest_distance_across": "2.51 Å, from the electrode's Ru to the film's H"}, "definitions": "The permittivity is along the film's normal. For a film of thickness t, 1/C per area is t/(ε ε₀) plus this one interface's inverse capacitance, and a capacitor's other interface adds its own. t counts from where the film would begin if all its atoms had the density of its middle, and each Å by which that plane is moved into the film adds 11.29/ε m²/F. A negative value only means that the film acts thinner than t. The added oxide thickness is the same quantity in Å of SiO₂. The electrode's imperfect screening is included. A small part of that, the Fermi level's rise within its bands, was worked out from its levels outside the program. Here t counts from 1.87 Å above the electrode's highest atom. Our DFT code's own output counts t from the input's dielectric_boundary, midway between the two sides, and lacks that small part, so it prints another value.", "with_relaxed_ions": {"method": "r²SCAN+rVV10, on 6×6 k-points with 0.15 eV of Gaussian smearing. A charged sheet over the film draws in 3×10¹² electrons per cm², and the values come from a straight line through the potential's change in the film. The ions relax in its field, at 0 K, with the film free along its normal and in shear but clamped in its plane. Constant forces cancel those that the first relaxation left.", "program": "Our DFT code (PAW, 500 eV)", "known_error": "The permittivity was a median of 4% from measurements at room temperature, on 39 crystals, but four of the five measured above 30 came out 18 to 110% too high. The inverse capacitance failed its check, and in trials on about 40 stacks a thicker film, a tighter relaxation or an electrode's finer k-mesh moved it by up to 0.8 m²/F, but for one that then fell into another structure.", "warnings": ["Some of these results are doubtful; see the notes after them."], "errors_from_the_lines_bend_and_any_leak_alone": {"permittivity": 0.03, "inverse_capacitance_m2_per_F": 0.2}, "static_permittivity": 4.21, "inverse_interface_capacitance_m2_per_F": -7.1, "added_oxide_thickness_A": -2.4, "notes_on_the_results": {"warnings": ["Relaxing the ions changes the inverse capacitance by 6 m²/F. So large a step can come from a soft shift of the whole film, which depends on this cell's own bonding."]}}, "with_frozen_ions": {"method": "r²SCAN+rVV10, on 6×6 k-points with 0.15 eV of Gaussian smearing. A charged sheet over the film draws in 3×10¹² electrons per cm², and the values come from a straight line through the potential's change in the film. The ions are frozen.", "program": "Our DFT code (PAW, 500 eV)", "known_error": "The permittivity was 5% too high on average, against 36 measured crystals. This inverse capacitance wasn't compared with measurements. A k-mesh twice as fine moved it by up to 0.3 m²/F on ten electrodes. VASP repeated it within 0.5 on five of the six stacks that had a value in both codes.", "errors_from_the_lines_bend_and_any_leak_alone": {"permittivity": 0.002, "inverse_capacitance_m2_per_F": 0.03}, "electronic_permittivity": 2.56, "inverse_interface_capacitance_m2_per_F": -0.6, "added_oxide_thickness_A": -0.2}, "bulk_crystal": {"method": "The dielectric response of the film's bulk crystal in r²SCAN+rVV10, along the film's normal, at 0 K and in a fixed cell", "program": "our DFT code", "known_error": "Against measurements, the electronic value was 5% too high on average (41 crystals). The static one was a median of 5% off (43), but up to 60% too high where a mode is soft, and over three times too high in rutile.", "pressure_at_this_lattice_GPa": 1.1, "static_permittivity": 4.1, "electronic_permittivity": 2.56}, "structure": {"about": "As relaxed above. The first 75 atoms are the film's.", "cell_in_the_plane_A": [[0.0, 5.404], [-4.68, -2.702]], "symbols": "H O Mg O H H O Mg O H H O Mg O H H O Mg O H H O Mg O H H O Mg O H H O Mg O H H O Mg O H H O Mg O H H O Mg O H H O Mg O H H O Mg O H H O Mg O H H O Mg O H H O Mg O H Ru Ru Ru Ru Ru Ru Ru Ru Ru Ru Ru Ru Ru Ru Ru Ru Ru Ru Ru Ru Ru Ru Ru Ru", "positions_A": "-1.60 0.89 41.10; -1.55 0.89 40.15; -3.09 -0.01 39.08; -3.10 1.80 38.07; -3.17 1.96 37.13; -1.72 0.87 36.49; -1.55 0.89 35.54; -3.09 -0.01 34.44; -3.10 1.81 33.46; -3.17 1.99 32.52; -1.74 0.86 31.88; -1.56 0.89 30.93; -3.09 -0.01 29.82; -3.10 1.81 28.85; -3.16 2.00 27.91; -1.75 0.85 27.27; -1.56 0.88 26.33; -3.09 -0.01 25.21; -3.10 1.81 24.24; -3.16 2.03 23.30; -1.79 0.83 22.65; -1.57 0.88 21.72; -3.09 -0.01 20.55; -3.10 1.83 19.65; -3.20 2.07 18.72; -3.05 3.65 41.10; -3.08 3.61 40.15; -4.65 2.69 39.16; -4.66 -0.92 38.07; -4.76 -1.06 37.13; -3.01 -1.64 36.49; -3.08 -1.79 35.54; 0.03 -0.01 34.56; 0.02 1.77 33.46; -0.11 1.63 32.52; -3.01 -1.61 31.88; -3.08 -1.79 30.93; 0.03 -0.01 29.95; 0.01 1.77 28.85; -0.12 1.63 27.91; -3.02 -1.60 27.27; -3.08 -1.79 26.33; 0.03 -0.01 25.34; 0.01 1.77 24.24; -0.14 1.62 23.30; -3.01 -1.56 22.65; -3.08 3.63 21.72; -4.65 2.69 20.77; -4.68 -0.94 19.65; -0.16 1.56 18.72; -4.62 0.83 41.10; -4.64 0.88 40.15; -1.53 2.69 39.12; -1.52 4.49 38.07; -1.35 4.47 37.13; -4.54 0.73 36.49; -4.64 0.87 35.54; -1.53 2.69 34.51; -1.51 4.49 33.46; -1.32 4.46 32.52; -4.52 0.72 31.88; -4.64 0.87 30.93; -1.53 2.69 29.91; -1.51 4.49 28.85; -1.32 4.45 27.91; -4.51 0.72 27.27; -4.63 0.87 26.33; -1.53 2.69 25.30; -1.51 4.49 24.24; -1.29 4.43 23.30; -4.48 0.70 22.65; -4.63 0.86 21.72; -1.53 2.69 20.70; -1.49 4.48 19.65; -1.23 4.44 18.72; -3.09 2.69 6.00; -2.31 1.34 8.05; -3.09 2.69 10.17; -2.31 1.34 12.33; -3.09 2.69 14.45; -2.30 1.33 16.50; -3.09 -0.01 6.00; -2.31 4.04 8.05; -3.09 -0.01 10.17; -2.31 4.04 12.33; -3.09 -0.01 14.45; -2.32 4.04 16.50; -0.75 4.04 6.00; -4.65 -0.01 8.05; -0.75 4.04 10.17; -4.65 -0.01 12.33; -0.75 4.04 14.45; -4.65 0.00 16.50; -0.75 1.34 6.00; -4.65 2.69 8.05; -0.75 1.34 10.17; -4.65 2.69 12.33; -0.75 1.34 14.45; -4.65 2.69 16.48"}, "run_times": ["structure search with the learned potential PET-MAD and D3 (99 atoms): 213 s on 16 vCPUs (AMD EPYC).", "r²SCAN+rVV10 relaxation of the stack in our DFT code (99 atoms): 180 s on 16 vCPUs (AMD EPYC).", "r²SCAN+rVV10 gating of the stack with frozen ions in our DFT code (99 atoms): 243 s on 16 vCPUs (AMD EPYC).", "r²SCAN+rVV10 gating of the stack with relaxed ions in our DFT code (99 atoms): 678 s on 16 vCPUs (AMD EPYC).", "r²SCAN+rVV10 dielectric response of the bulk crystal in our DFT code (5 atoms): 28 s on 16 vCPUs (AMD EPYC)."]}